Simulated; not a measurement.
{"formula": "Co2FeSn", "space_group": "Fm-3m", "property": "magnetic moments under pressure", "method": {"name": "r²SCAN, from cells of slightly less and more volume with the shape and atoms relaxed, at 0 K", "program": "dft", "known_error": "In our tests of r²SCAN on three strongly magnetic metals, the net moment's fall with pressure was within 12% of the measured one in two of them, but three times too small in YFe₂, and in 29 crystals whose d ln m/d ln V was 1 or more, another meta-GGA found no magnetic order in half, and typically differed by a factor of two in the rest."}, "notes": ["The values leave out spin–orbit coupling.", "The remaining notes are on the crystal's structure and ground state.", "r²SCAN puts the magnetic metals Cr, Fe and Co too low in energy beside many of their compounds, so one that has been made can seem unstable, most of all where that element is among its competing phases. r²SCAN puts grey tin, the reference for Sn, about 0.1 eV per atom too far below white tin, the metal (against the real difference in Mehl et al., arXiv:2010.07168). So a metal's formation energy can be about 0.1 eV too high for each Sn atom, as our fit to measured intermetallics also finds, with a wide scatter. That changes its energy above the hull only where elemental Sn is a competing phase.", "r²SCAN can give a metal moments that are too large, or that the real one lacks, and can choose the wrong order."], "values": {"log_moment_slope_with_log_volume": 0.26, "hydrostatic_bulk_modulus_GPa": 180}, "structure": {"cell": {"a": 5.961}, "sites": [["Co", "8c", 0.25, 0.25, 0.25], ["Fe", "4a", 0, 0, 0], ["Sn", "4b", 0.5, 0.5, 0.5]], "relaxed_in": "r²SCAN", "starting_structure": "a calculated one from the Alexandria database"}, "ground_state": {"method": "r²SCAN", "program": "dft", "energy_above_hull_meV_per_atom": 59, "magnetic_order": "ferromagnetic"}, "notes_on_the_results": {"notes": ["With 2% less and more volume (steps of 0.02 in ln V), and the shape and atoms relaxed, in the same magnetic order, the pressure changes by +3.78 and −3.44 GPa, which is a bulk modulus of 180 GPa.", "The integral of the spin density's size, which is 1.68 μB per atom, changes by −0.51% when squeezed and by +0.53% when stretched, so d ln m/d ln V is 0.26. The net moment doesn't change."]}, "run_times": {"this_property": ["r²SCAN relaxation in a fixed cell, 3 runs (4 atoms, 16×16×16 k-mesh, spin-polarised, 1 step): 8 to 9 s each on 16 vCPUs (AMD EPYC), summing to 26 s."]}}